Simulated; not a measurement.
{"material": "amorphous Tb₂Ti₂O₇ on GaN", "family": "amorphous insulators on GaN and silicon carbide", "design": {"channel": "GaN", "host": "Tb", "guest": "Ti", "share": 0.5, "nitrogen": 0}, "what": "one periodic stack of amorphous Tb₂Ti₂O₇ and GaN(0001), with two interfaces", "formula": "Ga120Tb20Ti20H18N120O79", "method": "Quenched from the melt with the learned potential PET-MAD, and partly relaxed in r²SCAN (our DFT code) with the channel's inner planes held. The barriers use this stack's line-up, HSE06 edges for the channel, and dielectric-dependent PBE0 edges for the vibrating glass. The channel is two mirrored halves, whose backs are capped with hydrogen and face each other across a gap.", "check_against_measurements": {"summary": "Barriers for holes were compared with 18 photoemission values from three groups, mostly of simple oxides on GaN. A change of insulator within one group's values was 0.63 eV off, against 1.03 eV for predicting no change, but among the metal oxides alone it was hardly better than predicting no change. Barriers for electrons failed the same check (1.6 eV off, no better than no change), and oxynitrides, the interface's own dipole and the other properties are unchecked.", "properties": {"barrier for holes": {"bar": "missed, with an error in a change of 0.63 eV, where 0.5 was allowed and predicting no change gives 1.03", "least_change_taken_as_resolved": "0.65 eV"}}, "failed": {"barrier for electrons": "an error in a change of 1.63 eV, against a bar of 0.50 and 1.60 for predicting no change"}}, "known_limit": "Against 12 measured cases on GaN and SiC, ten of this method's conduction edges were within about 0.8 eV, as often high as low. MgO's was about 3 eV too low, and that of an oxide of Al and Ti 1.5 eV too high. So a change in the barrier for electrons between insulators was no better than predicting none. Where our DFT code holds a lanthanide's 4f shell in the core, it uses pslibrary's PAW files with an added f projector. That projector was set by agreement with VASP, so a repeat in VASP isn't wholly independent.", "caveats": ["The learned potential treated Tb as Y. DFT has Tb with its 4f shell in the core, so the edges leave out any 4f levels.", "By our own rule, a cell is partly crystallised if its cations' strongest Bragg peak is over half a perfect crystal's. Glassy ones have 0.15 to 0.4 of it, and some lie between.", "The hybrid's gaps of these glasses can miss those of real films by about 2 eV either way. Silica's is 9.9 eV against a measured 8.9 (Afanas'ev and Stesmans, 2000), and MgO's barriers on GaN are 2.3 eV for holes and 0.1 for electrons, against a measured 1.2 and 2.8 (Supardan and colleagues, 2019)."], "against_photoemission": "This very pair wasn't compared. In the check's TiO₂ on GaN, the insulator's conduction edge over the channel's valence edge is 0.53 eV above one group's measured value, and the barrier for holes is 0.34 eV above one group's measured value. This design may miss by another amount.", "quench_ps": 13.8, "partly_crystallised": false, "strongest_bragg_peak_of_the_cations": 0.21, "barriers_ev": {"electrons": 0.937, "holes": 1.137}, "r2scan_gap_at_one_k_point_ev": 2.427, "largest_force_left_ev_angstrom": 0.086, "structure_from_learned_potential": {"lattice_angstrom": [[9.567, 5.524, 0.0], [-9.567, 5.524, 0.0], [0.0, 0.0, 46.589]], "sites_fractional": [["Ga", 0.9959, 0.4985, 0.6037], ["Ga", 0.1676, 0.8297, 0.6044], ["Ga", 0.0018, 0.0008, 0.6021], ["Ga", 0.1654, 0.3333, 0.6018], ["Ga", 0.3356, 0.6704, 0.5994], ["Ga", 0.3341, 0.1693, 0.6035], ["Ga", 0.5005, 0.5032, 0.6029], ["Ga", 0.6675, 0.8355, 0.6022], ["Ga", 0.5001, 0.9991, 0.6011], ["Ga", 0.6658, 0.3358, 0.6031], ["Ga", 0.8385, 0.6734, 0.6024], ["Ga", 0.8325, 0.1651, 0.6009], ["N", 0.165, 0.6648, 0.5884], ["N", 0.3332, 0.0006, 0.5894], ["N", 0.1692, 0.1688, 0.5883], ["N", 0.333, 0.4997, 0.5886], ["N", 0.5028, 0.8367, 0.5872], ["N", 0.4998, 0.3364, 0.5892], ["N", 0.6664, 0.6685, 0.5889], ["N", 0.834, 0.9985, 0.588], ["N", 0.6671, 0.1698, 0.5888], ["N", 0.8308, 0.5007, 0.589], ["N", 0.0061, 0.837, 0.5885], ["N", 0.9986, 0.3329, 0.5885], ["Ga", 0.1656, 0.6666, 0.5467], ["Ga", 0.3325, 0.9997, 0.5472], ["Ga", 0.1673, 0.1668, 0.5467], ["Ga", 0.3334, 0.4993, 0.5465], ["Ga", 0.501, 0.8342, 0.5458], ["Ga", 0.4999, 0.3336, 0.547], ["Ga", 0.6667, 0.6668, 0.5469], ["Ga", 0.8336, 0.9994, 0.5463], ["Ga", 0.6668, 0.1676, 0.5466], ["Ga", 0.833, 0.5, 0.5471], ["Ga", 0.0013, 0.8339, 0.5469], ["Ga", 0.0001, 0.3339, 0.5467], ["N", 0.0, 0.5, 0.5328], ["N", 0.1667, 0.8333, 0.5328], ["N", 0.0, 0.0, 0.5328], ["N", 0.1667, 0.3333, 0.5328], ["N", 0.3333, 0.6667, 0.5328], ["N", 0.3333, 0.1667, 0.5328], ["N", 0.5, 0.5, 0.5328], ["N", 0.6667, 0.8333, 0.5328], ["N", 0.5, 0.0, 0.5328], ["N", 0.6667, 0.3333, 0.5328], ["N", 0.8333, 0.6667, 0.5328], ["N", 0.8333, 0.1667, 0.5328], ["Ga", 0.0, 0.5, 0.4907], ["Ga", 0.1667, 0.8333, 0.4907], ["Ga", 0.0, 0.0, 0.4907], ["Ga", 0.1667, 0.3333, 0.4907], ["Ga", 0.3333, 0.6667, 0.4907], ["Ga", 0.3333, 0.1667, 0.4907], ["Ga", 0.5, 0.5, 0.4907], ["Ga", 0.6667, 0.8333, 0.4907], ["Ga", 0.5, 0.0, 0.4907], ["Ga", 0.6667, 0.3333, 0.4907], ["Ga", 0.8333, 0.6667, 0.4907], ["Ga", 0.8333, 0.1667, 0.4907], ["N", 0.1667, 0.6667, 0.477], ["N", 0.3333, 1.0, 0.477], ["N", 0.1667, 0.1667, 0.477], ["N", 0.3333, 0.5, 0.477], ["N", 0.5, 0.8333, 0.477], ["N", 0.5, 0.3333, 0.477], ["N", 0.6667, 0.6667, 0.477], ["N", 0.8333, 1.0, 0.477], ["N", 0.6667, 0.1667, 0.477], ["N", 0.8333, 0.5, 0.477], ["N", 0.0, 0.8333, 0.477], ["N", 1.0, 0.3333, 0.477], ["Ga", 0.1667, 0.6667, 0.435], ["Ga", 0.3333, 1.0, 0.435], ["Ga", 0.1667, 0.1667, 0.435], ["Ga", 0.3333, 0.5, 0.435], ["Ga", 0.5, 0.8333, 0.435], ["Ga", 0.5, 0.3333, 0.435], ["Ga", 0.6667, 0.6667, 0.435], ["Ga", 0.8333, 1.0, 0.435], ["Ga", 0.6667, 0.1667, 0.435], ["Ga", 0.8333, 0.5, 0.435], ["Ga", 0.0, 0.8333, 0.435], ["Ga", 1.0, 0.3333, 0.435], ["N", 0.0, 0.5, 0.4213], ["N", 0.1667, 0.8333, 0.4213], ["N", 0.0, 0.0, 0.4213], ["N", 0.1667, 0.3333, 0.4213], ["N", 0.3333, 0.6667, 0.4213], ["N", 0.3333, 0.1667, 0.4213], ["N", 0.5, 0.5, 0.4213], ["N", 0.6667, 0.8333, 0.4213], ["N", 0.5, 0.0, 0.4213], ["N", 0.6667, 0.3333, 0.4213], ["N", 0.8333, 0.6667, 0.4213], ["N", 0.8333, 0.1667, 0.4213], ["Ga", 0.0, 0.5, 0.3793], ["Ga", 0.1667, 0.8333, 0.3793], ["Ga", 0.0, 0.0, 0.3793], ["Ga", 0.1667, 0.3333, 0.3793], ["Ga", 0.3333, 0.6667, 0.3793], ["Ga", 0.3333, 0.1667, 0.3793], ["Ga", 0.5, 0.5, 0.3793], ["Ga", 0.6667, 0.8333, 0.3793], ["Ga", 0.5, 0.0, 0.3793], ["Ga", 0.6667, 0.3333, 0.3793], ["Ga", 0.8333, 0.6667, 0.3793], ["Ga", 0.8333, 0.1667, 0.3793], ["N", 0.1667, 0.6667, 0.3655], ["N", 0.3333, 1.0, 0.3655], ["N", 0.1667, 0.1667, 0.3655], ["N", 0.3333, 0.5, 0.3655], ["N", 0.5, 0.8333, 0.3655], ["N", 0.5, 0.3333, 0.3655], ["N", 0.6667, 0.6667, 0.3655], ["N", 0.8333, 1.0, 0.3655], ["N", 0.6667, 0.1667, 0.3655], ["N", 0.8333, 0.5, 0.3655], ["N", 0.0, 0.8333, 0.3655], ["N", 1.0, 0.3333, 0.3655], ["H", 0.3333, 1.0, 0.3436], ["H", 0.1667, 0.1667, 0.3436], ["H", 0.3333, 0.5, 0.3436], ["H", 0.5, 0.8333, 0.3436], ["H", 0.6667, 0.6667, 0.3436], ["H", 0.6667, 0.1667, 0.3436], ["H", 0.8333, 0.5, 0.3436], ["H", 0.0, 0.8333, 0.3436], ["H", 1.0, 0.3333, 0.3436], ["Ga", 0.997, 0.5003, 0.0005], ["Ga", 0.165, 0.833, 0.0002], ["Ga", 0.995, 0.9979, 0.9999], ["Ga", 0.1599, 0.3265, 0.003], ["Ga", 0.3288, 0.6652, 0.0003], ["Ga", 0.3249, 0.1596, 0.001], ["Ga", 0.4916, 0.4978, 0.9989], ["Ga", 0.6599, 0.8323, 0.0008], ["Ga", 0.5015, 0.0018, 0.9972], ["Ga", 0.6635, 0.3313, 0.9992], ["Ga", 0.8278, 0.6624, 0.0006], ["Ga", 0.8316, 0.165, 0.0], ["N", 0.1637, 0.6668, 0.0141], ["N", 0.3337, 0.9973, 0.0131], ["N", 0.1611, 0.1604, 0.0151], ["N", 0.3267, 0.4972, 0.0142], ["N", 0.4944, 0.8337, 0.0138], ["N", 0.4944, 0.3301, 0.0128], ["N", 0.6607, 0.6631, 0.0132], ["N", 0.8296, 0.998, 0.014], ["N", 0.6653, 0.1658, 0.0132], ["N", 0.828, 0.4968, 0.0139], ["N", 0.9959, 0.8314, 0.0136], ["N", 0.9952, 0.3334, 0.0142], ["Ga", 0.1666, 0.6668, 0.0557], ["Ga", 0.3342, 0.9993, 0.0553], ["Ga", 0.1661, 0.1653, 0.0565], ["Ga", 0.3333, 0.5003, 0.0559], ["Ga", 0.4992, 0.834, 0.0554], ["Ga", 0.4996, 0.3333, 0.0551], ["Ga", 0.6658, 0.666, 0.0554], ["Ga", 0.8332, 0.9999, 0.0557], ["Ga", 0.6662, 0.1662, 0.0552], ["Ga", 0.8325, 0.4993, 0.0557], ["Ga", 0.9997, 0.8333, 0.0556], ["Ga", 0.9989, 0.3335, 0.056], ["N", 0.0, 0.5, 0.0695], ["N", 0.1667, 0.8333, 0.0695], ["N", 0.0, 0.0, 0.0695], ["N", 0.1667, 0.3333, 0.0695], ["N", 0.3333, 0.6667, 0.0695], ["N", 0.3333, 0.1667, 0.0695], ["N", 0.5, 0.5, 0.0695], ["N", 0.6667, 0.8333, 0.0695], ["N", 0.5, 0.0, 0.0695], ["N", 0.6667, 0.3333, 0.0695], ["N", 0.8333, 0.6667, 0.0695], ["N", 0.8333, 0.1667, 0.0695], ["Ga", 0.0, 0.5, 0.1115], ["Ga", 0.1667, 0.8333, 0.1115], ["Ga", 0.0, 0.0, 0.1115], ["Ga", 0.1667, 0.3333, 0.1115], ["Ga", 0.3333, 0.6667, 0.1115], ["Ga", 0.3333, 0.1667, 0.1115], ["Ga", 0.5, 0.5, 0.1115], ["Ga", 0.6667, 0.8333, 0.1115], ["Ga", 0.5, 0.0, 0.1115], ["Ga", 0.6667, 0.3333, 0.1115], ["Ga", 0.8333, 0.6667, 0.1115], ["Ga", 0.8333, 0.1667, 0.1115], ["N", 0.1667, 0.6667, 0.1252], ["N", 0.3333, 1.0, 0.1252], ["N", 0.1667, 0.1667, 0.1252], ["N", 0.3333, 0.5, 0.1252], ["N", 0.5, 0.8333, 0.1252], ["N", 0.5, 0.3333, 0.1252], ["N", 0.6667, 0.6667, 0.1252], ["N", 0.8333, 1.0, 0.1252], ["N", 0.6667, 0.1667, 0.1252], ["N", 0.8333, 0.5, 0.1252], ["N", 0.0, 0.8333, 0.1252], ["N", 1.0, 0.3333, 0.1252], ["Ga", 0.1667, 0.6667, 0.1672], ["Ga", 0.3333, 1.0, 0.1672], ["Ga", 0.1667, 0.1667, 0.1672], ["Ga", 0.3333, 0.5, 0.1672], ["Ga", 0.5, 0.8333, 0.1672], ["Ga", 0.5, 0.3333, 0.1672], ["Ga", 0.6667, 0.6667, 0.1672], ["Ga", 0.8333, 1.0, 0.1672], ["Ga", 0.6667, 0.1667, 0.1672], ["Ga", 0.8333, 0.5, 0.1672], ["Ga", 0.0, 0.8333, 0.1672], ["Ga", 1.0, 0.3333, 0.1672], ["N", 0.0, 0.5, 0.181], ["N", 0.1667, 0.8333, 0.181], ["N", 0.0, 0.0, 0.181], ["N", 0.1667, 0.3333, 0.181], ["N", 0.3333, 0.6667, 0.181], ["N", 0.3333, 0.1667, 0.181], ["N", 0.5, 0.5, 0.181], ["N", 0.6667, 0.8333, 0.181], ["N", 0.5, 0.0, 0.181], ["N", 0.6667, 0.3333, 0.181], ["N", 0.8333, 0.6667, 0.181], ["N", 0.8333, 0.1667, 0.181], ["Ga", 0.0, 0.5, 0.223], ["Ga", 0.1667, 0.8333, 0.223], ["Ga", 0.0, 0.0, 0.223], ["Ga", 0.1667, 0.3333, 0.223], ["Ga", 0.3333, 0.6667, 0.223], ["Ga", 0.3333, 0.1667, 0.223], ["Ga", 0.5, 0.5, 0.223], ["Ga", 0.6667, 0.8333, 0.223], ["Ga", 0.5, 0.0, 0.223], ["Ga", 0.6667, 0.3333, 0.223], ["Ga", 0.8333, 0.6667, 0.223], ["Ga", 0.8333, 0.1667, 0.223], ["N", 0.1667, 0.6667, 0.2367], ["N", 0.3333, 1.0, 0.2367], ["N", 0.1667, 0.1667, 0.2367], ["N", 0.3333, 0.5, 0.2367], ["N", 0.5, 0.8333, 0.2367], ["N", 0.5, 0.3333, 0.2367], ["N", 0.6667, 0.6667, 0.2367], ["N", 0.8333, 1.0, 0.2367], ["N", 0.6667, 0.1667, 0.2367], ["N", 0.8333, 0.5, 0.2367], ["N", 0.0, 0.8333, 0.2367], ["N", 1.0, 0.3333, 0.2367], ["H", 0.3333, 1.0, 0.2586], ["H", 0.1667, 0.1667, 0.2586], ["H", 0.3333, 0.5, 0.2586], ["H", 0.5, 0.8333, 0.2586], ["H", 0.6667, 0.6667, 0.2586], ["H", 0.6667, 0.1667, 0.2586], ["H", 0.8333, 0.5, 0.2586], ["H", 0.0, 0.8333, 0.2586], ["H", 1.0, 0.3333, 0.2586], ["O", 0.5221, 0.0113, 0.6415], ["O", 0.8661, 0.1546, 0.7411], ["O", 0.3944, 0.0979, 0.6907], ["Tb", 0.3231, 0.3488, 0.6759], ["O", 0.489, 0.6172, 0.7469], ["O", 0.5844, 0.7233, 0.9067], ["Ti", 0.9932, 0.7083, 0.7177], ["Tb", 0.6994, 0.194, 0.9305], ["O", 0.6388, 0.3278, 0.6442], ["Ti", 0.856, 0.7887, 0.7702], ["Ti", 0.397, 0.9367, 0.7846], ["O", 0.6474, 0.8304, 0.9617], ["Tb", 0.4832, 0.8249, 0.9341], ["Tb", 0.1527, 0.5279, 0.7652], ["O", 0.4574, 0.4761, 0.96], ["O", 0.2536, 0.7539, 0.7834], ["O", 0.0286, 0.3256, 0.9158], ["Tb", 0.076, 0.8234, 0.8771], ["Ti", 0.6046, 0.7397, 0.7202], ["Ti", 0.6642, 0.3497, 0.8755], ["O", 0.3471, 0.173, 0.6435], ["O", 0.09, 0.0214, 0.8593], ["O", 0.4042, 0.3426, 0.7197], ["Tb", 0.9532, 0.0545, 0.8284], ["O", 0.5442, 0.2292, 0.9038], ["Tb", 0.7892, 0.809, 0.9342], ["O", 0.1321, 0.2915, 0.964], ["O", 0.9541, 0.7025, 0.7572], ["O", 0.6436, 0.8393, 0.642], ["O", 0.9872, 0.0021, 0.9597], ["O", 0.8302, 0.132, 0.6405], ["Ti", 0.2228, 0.1836, 0.874], ["O", 0.6158, 0.637, 0.6925], ["Tb", 0.7463, 0.6485, 0.8381], ["O", 0.6973, 0.2582, 0.7932], ["O", 0.3345, 0.5526, 0.6845], ["O", 0.86, 0.155, 0.8008], ["O", 0.9918, 0.4973, 0.6423], ["O", 0.5546, 0.3721, 0.7655], ["O", 0.847, 0.6954, 0.6408], ["O", 0.1539, 0.3191, 0.6422], ["O", 0.1404, 0.1509, 0.9148], ["O", 0.9619, 0.7093, 0.8397], ["O", 0.8469, 0.169, 0.9601], ["Ti", 0.1567, 0.005, 0.9345], ["Ti", 0.6861, 0.9969, 0.6673], ["Tb", 0.7969, 0.4614, 0.7659], ["O", 0.8486, 0.1349, 0.8591], ["O", 0.9824, 0.2953, 0.6886], ["O", 0.2606, 0.0086, 0.9037], ["Ti", 0.7377, 0.1386, 0.772], ["O", 0.9574, 0.9516, 0.7875], ["Tb", 0.4672, 0.3081, 0.9384], ["O", 0.479, 0.5612, 0.8484], ["O", 0.7778, 0.8367, 0.739], ["O", 0.5765, 0.9738, 0.7717], ["O", 0.239, 0.5271, 0.8105], ["O", 0.0358, 0.4741, 0.8552], ["O", 0.7017, 0.2529, 0.7395], ["O", 0.6699, 0.151, 0.6854], ["Tb", 0.2652, 0.4671, 0.9365], ["Ti", 0.4863, 0.6721, 0.6629], ["O", 0.5816, 0.9813, 0.8948], ["O", 0.0213, 0.0275, 0.6414], ["Ti", 0.9985, 0.6757, 0.9433], ["O", 0.381, 0.2107, 0.8566], ["O", 0.9646, 0.4423, 0.737], ["O", 0.298, 0.1319, 0.9611], ["O", 0.9709, 0.4868, 0.7954], ["Tb", 0.4853, 0.2006, 0.7324], ["O", 0.8359, 0.0157, 0.6869], ["Ti", 0.9932, 0.1708, 0.9378], ["O", 0.3268, 0.6601, 0.9607], ["Ti", 0.3137, 0.4374, 0.8271], ["O", 0.1272, 0.1587, 0.6892], ["O", 0.8148, 0.363, 0.8928], ["O", 0.3773, 0.398, 0.9034], ["Ti", 0.8623, 0.2847, 0.7161], ["O", 0.359, 0.6848, 0.6388], ["O", 0.1483, 0.8368, 0.9599], ["Tb", 0.9714, 0.0446, 0.7229], ["O", 0.6633, 0.5326, 0.8859], ["O", 0.6912, 0.4314, 0.836], ["O", 0.2496, 0.8175, 0.8592], ["O", 0.8361, 0.664, 0.9602], ["O", 0.2371, 0.5776, 0.9008], ["Ti", 0.4074, 0.4269, 0.7551], ["O", 0.4194, 0.0162, 0.8189], ["Tb", 0.1694, 0.6216, 0.666], ["Ti", 0.5264, 0.1516, 0.6621], ["O", 0.9937, 0.8417, 0.9192], ["O", 0.8399, 0.0149, 0.9126], ["O", 0.143, 0.7016, 0.7072], ["O", 0.5512, 0.8321, 0.6929], ["O", 0.3766, 0.3691, 0.7999], ["Tb", 0.1302, 0.6595, 0.8255], ["O", 0.0247, 0.8823, 0.7069], ["O", 0.7356, 0.6489, 0.7916], ["O", 0.6279, 0.1986, 0.852], ["O", 0.5253, 0.0125, 0.9574], ["O", 0.3678, 0.0611, 0.7656], ["Ti", 0.0513, 0.4839, 0.8934], ["O", 0.0017, 0.5346, 0.9615], ["O", 0.0186, 0.6288, 0.906], ["O", 0.2285, 0.3846, 0.7551], ["O", 0.1799, 0.8212, 0.6439], ["O", 0.6507, 0.3199, 0.9596], ["O", 0.7762, 0.8682, 0.8538], ["Tb", 0.8451, 0.3092, 0.8306], ["Ti", 0.5138, 0.5578, 0.8867], ["Tb", 0.504, 0.2542, 0.8112], ["O", 0.8315, 0.5569, 0.7063], ["Tb", 0.167, 0.9823, 0.6682], ["O", 0.1748, 0.2833, 0.8484], ["Ti", 0.7425, 0.9812, 0.879], ["Tb", 0.7191, 0.5395, 0.6667], ["O", 0.5005, 0.5177, 0.6442], ["Ti", 0.9998, 0.1726, 0.6607], ["Tb", 0.4268, 0.0273, 0.8688]]}, "structure_after_r2scan": {"lattice_angstrom": [[9.567, 5.524, 0.0], [-9.567, 5.524, 0.0], [0.0, 0.0, 46.589]], "sites_fractional": [["Ga", 0.9984, 0.499, 0.6042], ["Ga", 0.1704, 0.8295, 0.6044], ["Ga", 0.0051, 0.0013, 0.6019], ["Ga", 0.1683, 0.3339, 0.6016], ["Ga", 0.3387, 0.6705, 0.5995], ["Ga", 0.3358, 0.1706, 0.6032], ["Ga", 0.5039, 0.5035, 0.6025], ["Ga", 0.6701, 0.8356, 0.6016], ["Ga", 0.5029, 0.9997, 0.6015], ["Ga", 0.6682, 0.3354, 0.6028], ["Ga", 0.8408, 0.6743, 0.602], ["Ga", 0.836, 0.1651, 0.6011], ["N", 0.1677, 0.6647, 0.5886], ["N", 0.336, 0.0013, 0.5897], ["N", 0.1709, 0.1696, 0.5879], ["N", 0.3361, 0.5002, 0.5885], ["N", 0.5053, 0.8376, 0.5872], ["N", 0.503, 0.3367, 0.589], ["N", 0.6691, 0.669, 0.5885], ["N", 0.837, 0.9989, 0.5879], ["N", 0.6702, 0.1696, 0.589], ["N", 0.8335, 0.5011, 0.5891], ["N", 0.0094, 0.8376, 0.5884], ["N", 0.001, 0.3337, 0.5888], ["Ga", 0.1659, 0.6665, 0.5468], ["Ga", 0.3328, 0.9998, 0.5473], ["Ga", 0.1674, 0.167, 0.5465], ["Ga", 0.3337, 0.4994, 0.5464], ["Ga", 0.5011, 0.8344, 0.5458], ["Ga", 0.5002, 0.3337, 0.5469], ["Ga", 0.667, 0.6669, 0.5467], ["Ga", 0.834, 0.9995, 0.5463], ["Ga", 0.6672, 0.1675, 0.5467], ["Ga", 0.8334, 0.5001, 0.5471], ["Ga", 0.0018, 0.8342, 0.5468], ["Ga", 0.0004, 0.3341, 0.5468], ["N", 0.0, 0.5, 0.5328], ["N", 0.1667, 0.8333, 0.5328], ["N", 0.0, 0.0, 0.5328], ["N", 0.1667, 0.3333, 0.5328], ["N", 0.3333, 0.6667, 0.5328], ["N", 0.3333, 0.1667, 0.5328], ["N", 0.5, 0.5, 0.5328], ["N", 0.6667, 0.8333, 0.5328], ["N", 0.5, 0.0, 0.5328], ["N", 0.6667, 0.3333, 0.5328], ["N", 0.8333, 0.6667, 0.5328], ["N", 0.8333, 0.1667, 0.5328], ["Ga", 0.0, 0.5, 0.4907], ["Ga", 0.1667, 0.8333, 0.4907], ["Ga", 0.0, 0.0, 0.4907], ["Ga", 0.1667, 0.3333, 0.4907], ["Ga", 0.3333, 0.6667, 0.4907], ["Ga", 0.3333, 0.1667, 0.4907], ["Ga", 0.5, 0.5, 0.4907], ["Ga", 0.6667, 0.8333, 0.4907], ["Ga", 0.5, 0.0, 0.4907], ["Ga", 0.6667, 0.3333, 0.4907], ["Ga", 0.8333, 0.6667, 0.4907], ["Ga", 0.8333, 0.1667, 0.4907], ["N", 0.1667, 0.6667, 0.477], ["N", 0.3333, 1.0, 0.477], ["N", 0.1667, 0.1667, 0.477], ["N", 0.3333, 0.5, 0.477], ["N", 0.5, 0.8333, 0.477], ["N", 0.5, 0.3333, 0.477], ["N", 0.6667, 0.6667, 0.477], ["N", 0.8333, 1.0, 0.477], ["N", 0.6667, 0.1667, 0.477], ["N", 0.8333, 0.5, 0.477], ["N", 0.0, 0.8333, 0.477], ["N", 1.0, 0.3333, 0.477], ["Ga", 0.1667, 0.6667, 0.435], ["Ga", 0.3333, 1.0, 0.435], ["Ga", 0.1667, 0.1667, 0.435], ["Ga", 0.3333, 0.5, 0.435], ["Ga", 0.5, 0.8333, 0.435], ["Ga", 0.5, 0.3333, 0.435], ["Ga", 0.6667, 0.6667, 0.435], ["Ga", 0.8333, 1.0, 0.435], ["Ga", 0.6667, 0.1667, 0.435], ["Ga", 0.8333, 0.5, 0.435], ["Ga", 0.0, 0.8333, 0.435], ["Ga", 1.0, 0.3333, 0.435], ["N", 0.0, 0.5, 0.4213], ["N", 0.1667, 0.8333, 0.4213], ["N", 0.0, 0.0, 0.4213], ["N", 0.1667, 0.3333, 0.4213], ["N", 0.3333, 0.6667, 0.4213], ["N", 0.3333, 0.1667, 0.4213], ["N", 0.5, 0.5, 0.4213], ["N", 0.6667, 0.8333, 0.4213], ["N", 0.5, 0.0, 0.4213], ["N", 0.6667, 0.3333, 0.4213], ["N", 0.8333, 0.6667, 0.4213], ["N", 0.8333, 0.1667, 0.4213], ["Ga", 0.0, 0.5, 0.3793], ["Ga", 0.1667, 0.8333, 0.3793], ["Ga", 0.0, 0.0, 0.3793], ["Ga", 0.1667, 0.3333, 0.3793], ["Ga", 0.3333, 0.6667, 0.3793], ["Ga", 0.3333, 0.1667, 0.3793], ["Ga", 0.5, 0.5, 0.3793], ["Ga", 0.6667, 0.8333, 0.3793], ["Ga", 0.5, 0.0, 0.3793], ["Ga", 0.6667, 0.3333, 0.3793], ["Ga", 0.8333, 0.6667, 0.3793], ["Ga", 0.8333, 0.1667, 0.3793], ["N", 0.1667, 0.6667, 0.3655], ["N", 0.3333, 1.0, 0.3655], ["N", 0.1667, 0.1667, 0.3655], ["N", 0.3333, 0.5, 0.3655], ["N", 0.5, 0.8333, 0.3655], ["N", 0.5, 0.3333, 0.3655], ["N", 0.6667, 0.6667, 0.3655], ["N", 0.8333, 1.0, 0.3655], ["N", 0.6667, 0.1667, 0.3655], ["N", 0.8333, 0.5, 0.3655], ["N", 0.0, 0.8333, 0.3655], ["N", 1.0, 0.3333, 0.3655], ["H", 0.3333, 1.0, 0.3436], ["H", 0.1667, 0.1667, 0.3436], ["H", 0.3333, 0.5, 0.3436], ["H", 0.5, 0.8333, 0.3436], ["H", 0.6667, 0.6667, 0.3436], ["H", 0.6667, 0.1667, 0.3436], ["H", 0.8333, 0.5, 0.3436], ["H", 0.0, 0.8333, 0.3436], ["H", 1.0, 0.3333, 0.3436], ["Ga", 0.9982, 0.5017, 0.0005], ["Ga", 0.1663, 0.8339, 0.0004], ["Ga", 0.9965, 0.9992, 0.9998], ["Ga", 0.1616, 0.3279, 0.0031], ["Ga", 0.3303, 0.6661, 0.0003], ["Ga", 0.3262, 0.1601, 0.0014], ["Ga", 0.4934, 0.4981, 0.9987], ["Ga", 0.6614, 0.8335, 0.0004], ["Ga", 0.503, 0.0028, 0.9972], ["Ga", 0.6646, 0.3319, 0.999], ["Ga", 0.8294, 0.6637, 0.0004], ["Ga", 0.8338, 0.1666, 0.9999], ["N", 0.165, 0.6677, 0.0141], ["N", 0.3352, 0.9977, 0.0133], ["N", 0.1621, 0.1614, 0.0151], ["N", 0.329, 0.4981, 0.0141], ["N", 0.4962, 0.8347, 0.0136], ["N", 0.4958, 0.3307, 0.0128], ["N", 0.6621, 0.6644, 0.0129], ["N", 0.831, 0.9992, 0.0138], ["N", 0.6671, 0.1669, 0.013], ["N", 0.8291, 0.4978, 0.0138], ["N", 0.9974, 0.8327, 0.0135], ["N", 0.9969, 0.3348, 0.0142], ["Ga", 0.1668, 0.667, 0.0558], ["Ga", 0.3344, 0.9993, 0.0554], ["Ga", 0.166, 0.1654, 0.0565], ["Ga", 0.3335, 0.5004, 0.0558], ["Ga", 0.4994, 0.8342, 0.0553], ["Ga", 0.4999, 0.3334, 0.0551], ["Ga", 0.6659, 0.6662, 0.0552], ["Ga", 0.8332, 0.0, 0.0556], ["Ga", 0.6664, 0.1664, 0.0551], ["Ga", 0.8325, 0.4994, 0.0556], ["Ga", 0.9997, 0.8335, 0.0555], ["Ga", 0.999, 0.3336, 0.056], ["N", 0.0, 0.5, 0.0695], ["N", 0.1667, 0.8333, 0.0695], ["N", 0.0, 0.0, 0.0695], ["N", 0.1667, 0.3333, 0.0695], ["N", 0.3333, 0.6667, 0.0695], ["N", 0.3333, 0.1667, 0.0695], ["N", 0.5, 0.5, 0.0695], ["N", 0.6667, 0.8333, 0.0695], ["N", 0.5, 0.0, 0.0695], ["N", 0.6667, 0.3333, 0.0695], ["N", 0.8333, 0.6667, 0.0695], ["N", 0.8333, 0.1667, 0.0695], ["Ga", 0.0, 0.5, 0.1115], ["Ga", 0.1667, 0.8333, 0.1115], ["Ga", 0.0, 0.0, 0.1115], ["Ga", 0.1667, 0.3333, 0.1115], ["Ga", 0.3333, 0.6667, 0.1115], ["Ga", 0.3333, 0.1667, 0.1115], ["Ga", 0.5, 0.5, 0.1115], ["Ga", 0.6667, 0.8333, 0.1115], ["Ga", 0.5, 0.0, 0.1115], ["Ga", 0.6667, 0.3333, 0.1115], ["Ga", 0.8333, 0.6667, 0.1115], ["Ga", 0.8333, 0.1667, 0.1115], ["N", 0.1667, 0.6667, 0.1252], ["N", 0.3333, 1.0, 0.1252], ["N", 0.1667, 0.1667, 0.1252], ["N", 0.3333, 0.5, 0.1252], ["N", 0.5, 0.8333, 0.1252], ["N", 0.5, 0.3333, 0.1252], ["N", 0.6667, 0.6667, 0.1252], ["N", 0.8333, 1.0, 0.1252], ["N", 0.6667, 0.1667, 0.1252], ["N", 0.8333, 0.5, 0.1252], ["N", 0.0, 0.8333, 0.1252], ["N", 1.0, 0.3333, 0.1252], ["Ga", 0.1667, 0.6667, 0.1672], ["Ga", 0.3333, 1.0, 0.1672], ["Ga", 0.1667, 0.1667, 0.1672], ["Ga", 0.3333, 0.5, 0.1672], ["Ga", 0.5, 0.8333, 0.1672], ["Ga", 0.5, 0.3333, 0.1672], ["Ga", 0.6667, 0.6667, 0.1672], ["Ga", 0.8333, 1.0, 0.1672], ["Ga", 0.6667, 0.1667, 0.1672], ["Ga", 0.8333, 0.5, 0.1672], ["Ga", 0.0, 0.8333, 0.1672], ["Ga", 1.0, 0.3333, 0.1672], ["N", 0.0, 0.5, 0.181], ["N", 0.1667, 0.8333, 0.181], ["N", 0.0, 0.0, 0.181], ["N", 0.1667, 0.3333, 0.181], ["N", 0.3333, 0.6667, 0.181], ["N", 0.3333, 0.1667, 0.181], ["N", 0.5, 0.5, 0.181], ["N", 0.6667, 0.8333, 0.181], ["N", 0.5, 0.0, 0.181], ["N", 0.6667, 0.3333, 0.181], ["N", 0.8333, 0.6667, 0.181], ["N", 0.8333, 0.1667, 0.181], ["Ga", 0.0, 0.5, 0.223], ["Ga", 0.1667, 0.8333, 0.223], ["Ga", 0.0, 0.0, 0.223], ["Ga", 0.1667, 0.3333, 0.223], ["Ga", 0.3333, 0.6667, 0.223], ["Ga", 0.3333, 0.1667, 0.223], ["Ga", 0.5, 0.5, 0.223], ["Ga", 0.6667, 0.8333, 0.223], ["Ga", 0.5, 0.0, 0.223], ["Ga", 0.6667, 0.3333, 0.223], ["Ga", 0.8333, 0.6667, 0.223], ["Ga", 0.8333, 0.1667, 0.223], ["N", 0.1667, 0.6667, 0.2367], ["N", 0.3333, 1.0, 0.2367], ["N", 0.1667, 0.1667, 0.2367], ["N", 0.3333, 0.5, 0.2367], ["N", 0.5, 0.8333, 0.2367], ["N", 0.5, 0.3333, 0.2367], ["N", 0.6667, 0.6667, 0.2367], ["N", 0.8333, 1.0, 0.2367], ["N", 0.6667, 0.1667, 0.2367], ["N", 0.8333, 0.5, 0.2367], ["N", 0.0, 0.8333, 0.2367], ["N", 1.0, 0.3333, 0.2367], ["H", 0.3333, 1.0, 0.2586], ["H", 0.1667, 0.1667, 0.2586], ["H", 0.3333, 0.5, 0.2586], ["H", 0.5, 0.8333, 0.2586], ["H", 0.6667, 0.6667, 0.2586], ["H", 0.6667, 0.1667, 0.2586], ["H", 0.8333, 0.5, 0.2586], ["H", 0.0, 0.8333, 0.2586], ["H", 1.0, 0.3333, 0.2586], ["O", 0.5312, 0.0127, 0.6417], ["O", 0.8644, 0.1474, 0.7413], ["O", 0.4113, 0.1104, 0.6898], ["Tb", 0.337, 0.3466, 0.6747], ["O", 0.5044, 0.6245, 0.746], ["O", 0.5838, 0.7224, 0.9068], ["Ti", 0.0157, 0.7185, 0.7189], ["Tb", 0.7039, 0.195, 0.9302], ["O", 0.648, 0.3283, 0.6441], ["Ti", 0.8743, 0.7951, 0.7699], ["Ti", 0.4027, 0.9442, 0.7854], ["O", 0.6499, 0.8343, 0.9613], ["Tb", 0.4823, 0.8261, 0.9336], ["Tb", 0.1619, 0.5396, 0.7637], ["O", 0.4627, 0.4764, 0.9597], ["O", 0.261, 0.7627, 0.7836], ["O", 0.0358, 0.3289, 0.9154], ["Tb", 0.0819, 0.828, 0.8771], ["Ti", 0.6223, 0.7433, 0.7193], ["Ti", 0.6739, 0.3574, 0.8752], ["O", 0.3454, 0.181, 0.6427], ["O", 0.0996, 0.0298, 0.8603], ["O", 0.412, 0.3466, 0.7198], ["Tb", 0.9659, 0.0621, 0.8283], ["O", 0.5522, 0.2354, 0.903], ["Tb", 0.7906, 0.8098, 0.9334], ["O", 0.1372, 0.2949, 0.9641], ["O", 0.9738, 0.7084, 0.758], ["O", 0.6524, 0.8391, 0.6414], ["O", 0.9901, 0.0052, 0.9595], ["O", 0.8398, 0.1318, 0.6405], ["Ti", 0.2309, 0.1955, 0.8741], ["O", 0.625, 0.6348, 0.6918], ["Tb", 0.7523, 0.6557, 0.837], ["O", 0.705, 0.2648, 0.7927], ["O", 0.3423, 0.5511, 0.6838], ["O", 0.8625, 0.1555, 0.8007], ["O", 0.9951, 0.4999, 0.6429], ["O", 0.563, 0.3783, 0.7653], ["O", 0.8537, 0.6993, 0.6402], ["O", 0.1593, 0.3224, 0.642], ["O", 0.1514, 0.1568, 0.9153], ["O", 0.9693, 0.7176, 0.8388], ["O", 0.8529, 0.173, 0.96], ["Ti", 0.1606, 0.0058, 0.9349], ["Ti", 0.6997, 0.9915, 0.6668], ["Tb", 0.8058, 0.4664, 0.7651], ["O", 0.8608, 0.1443, 0.859], ["O", 0.9893, 0.2849, 0.6901], ["O", 0.2699, 0.0091, 0.9054], ["Ti", 0.7412, 0.1408, 0.7722], ["O", 0.9712, 0.9591, 0.787], ["Tb", 0.465, 0.3029, 0.9379], ["O", 0.4864, 0.5679, 0.8479], ["O", 0.7971, 0.8371, 0.7378], ["O", 0.578, 0.9781, 0.7716], ["O", 0.2483, 0.5347, 0.8096], ["O", 0.0458, 0.4813, 0.8553], ["O", 0.7068, 0.2557, 0.739], ["O", 0.6873, 0.1514, 0.6858], ["Tb", 0.2717, 0.4688, 0.9362], ["Ti", 0.4925, 0.6696, 0.6628], ["O", 0.5932, 0.9912, 0.895], ["O", 0.03, 0.0283, 0.641], ["Ti", 0.0011, 0.6777, 0.9434], ["O", 0.3862, 0.2161, 0.8566], ["O", 0.9684, 0.4384, 0.7369], ["O", 0.2997, 0.1311, 0.9619], ["O", 0.9798, 0.491, 0.795], ["Tb", 0.4887, 0.2021, 0.7334], ["O", 0.8463, 0.0071, 0.6865], ["Ti", 0.999, 0.1739, 0.938], ["O", 0.33, 0.6603, 0.961], ["Ti", 0.3217, 0.4449, 0.8264], ["O", 0.1387, 0.1603, 0.6885], ["O", 0.8234, 0.3691, 0.8924], ["O", 0.3833, 0.4012, 0.9023], ["Ti", 0.8665, 0.2799, 0.7164], ["O", 0.366, 0.686, 0.6387], ["O", 0.1504, 0.8371, 0.9602], ["Tb", 0.9866, 0.0525, 0.7233], ["O", 0.6738, 0.542, 0.8853], ["O", 0.6979, 0.4375, 0.8355], ["O", 0.2569, 0.8218, 0.8598], ["O", 0.839, 0.6675, 0.9601], ["O", 0.2436, 0.5849, 0.9013], ["Ti", 0.417, 0.4341, 0.7547], ["O", 0.4293, 0.0211, 0.82], ["Tb", 0.1778, 0.6232, 0.6665], ["Ti", 0.5507, 0.156, 0.6634], ["O", 0.9986, 0.8455, 0.9193], ["O", 0.8488, 0.0211, 0.9123], ["O", 0.1602, 0.6972, 0.71], ["O", 0.5621, 0.8311, 0.6925], ["O", 0.385, 0.3771, 0.7993], ["Tb", 0.1387, 0.666, 0.8253], ["O", 0.0539, 0.8945, 0.7085], ["O", 0.7473, 0.6552, 0.7902], ["O", 0.6364, 0.2063, 0.8516], ["O", 0.5278, 0.0145, 0.9573], ["O", 0.371, 0.0714, 0.7681], ["Ti", 0.0583, 0.4889, 0.8937], ["O", 0.0027, 0.5358, 0.9615], ["O", 0.024, 0.6332, 0.9061], ["O", 0.2391, 0.3943, 0.7548], ["O", 0.1862, 0.8197, 0.644], ["O", 0.6511, 0.3192, 0.9594], ["O", 0.7867, 0.877, 0.8538], ["Tb", 0.8539, 0.3161, 0.8305], ["Ti", 0.521, 0.5614, 0.8861], ["Tb", 0.51, 0.2582, 0.8112], ["O", 0.8525, 0.5734, 0.7066], ["Tb", 0.1811, 0.9887, 0.6676], ["O", 0.1813, 0.2894, 0.8473], ["Ti", 0.7535, 0.9913, 0.8786], ["Tb", 0.7352, 0.5418, 0.667], ["O", 0.5096, 0.5199, 0.6434], ["Ti", 0.0111, 0.1735, 0.6606], ["Tb", 0.4351, 0.0338, 0.8696]]}, "definitions": "The barrier for holes is the channel's valence edge less the insulator's, and that for electrons is the insulator's conduction edge less the channel's. By our own rule, the glass's valence edge passes over one filled level for every 20 anions, which in oxides usually puts it 0.2 to 0.7 eV under the highest, and with nitrogen can put it further. Its conduction edge passes over up to as many empty levels that are spread over fewer than ten atoms.", "run_times": ["r²SCAN and HSE06 on the channel's crystal in our DFT code (4 atoms): 11 s on 16 vCPUs (Intel Xeon).", "melt, quench and vibrations of the glass with PET-MAD, 6 runs (99 atoms): 1,045 to 2,031 s each on 4 vCPUs (AMD EPYC, Intel Xeon).", "r²SCAN relaxation of the glass in our DFT code, 6 runs (99 atoms): 206 to 1,854 s each on 16 vCPUs (Intel Xeon).", "levels of the glass in our DFT code, once with HSE06 and twice with dielectric-dependent PBE0, 6 runs (99 atoms): 380 to 604 s each on 16 vCPUs (Intel Xeon).", "melt and quench of the insulator on the channel with PET-MAD, 10 runs (287 atoms): 563 to 1,709 s each on 16 vCPUs (AMD EPYC, Intel Xeon).", "r²SCAN relaxation of the stack in our DFT code, 10 runs (377 atoms): 482 to 1,513 s each on 16 vCPUs (Intel Xeon)."]}